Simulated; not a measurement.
{"material": "Al0.75Sc0.25N with Ca on 4.17% of the cation sites and Hf on 4.17% of the cation sites, stress-free", "series": ["Wurtzites with 2 Ca on cation sites and 2 Hf on cation sites, in a cell of 48 formula units, stress-free: the host changes", "Al0.75Sc0.25N with 2 X on cation sites and 2 Hf on cation sites, in a cell of 48 formula units, stress-free: the element X changes", "Al0.75Sc0.25N with 2 Ca on cation sites and 2 X on cation sites, in a cell of 48 formula units, stress-free: the element X changes", "Al0.75Sc0.25N with n Ca on cation sites and n Hf on cation sites, in a cell of 48 formula units, stress-free: the number n changes"], "method": "Plane-wave PAW DFT in our DFT code, with static nuclei, in a neutral periodic cell of 48 formula units, Al32Sc12Hf2Ca2N48. Structures were searched with the learned potential PET-MAD, which also proposed the steps, and relaxed on r²SCAN+rVV10's forces at the k-point (¼, ¼, ¼). Values in r²SCAN, PBEsol and LDA are each relaxed again in that functional, on its own lattice, and HSE06's are single points on the r²SCAN+rVV10 structures. Energies, gaps and charges are taken on four k-points that include Γ, after a search for lower electronic states, which also tries spin in the main method, and in the others if the gap is narrow. A gap is between the last filled and the first empty level there, a defect's included. The smooth cutoff is centred at 570 eV, or 510 eV in HSE06. The cell's size and c/a are free, and it keeps its hexagonal or cubic shape. The cations are in one fixed quasi-random arrangement. Coordinations are Hoppe's effective ones, with their weighted bond lengths. The layered structure is the wurtzite's own cell, relaxed with each column's mean buckling held at zero, so it needn't be a minimum. Rock salt and zinc blende have a quasi-random arrangement of their own. Two cells' levels are lined up by the mean electrostatic potential at their N atoms. There is no vibrational, surface or interface energy.", "known_errors": ["The checks against measurements give mean differences, for r²SCAN+rVV10 unless another method is named. Our marks were set beforehand. A value's is in brackets, and changes between compositions or stresses have to be within 50% of their size, with 80% going the right way.", "The lattice constant a, against AlScN and GaScN films: 0.8% off on 13 values (mark 1%); the changes are 31% off; 9 of 9 go the right way. This met our marks.", "The ratio c/a, against AlScN, AlBN, GaScN and ZnMgO films: 0.9% off on 20 values (mark 1.5%); the changes are 33% off; 12 of 12 go the right way. This met our marks.", "The HSE06 gap, against AlScN, AlBN, AlYN and ZnMgO films: 12% off on 13 values (mark 10%); the changes are 39% off; 7 of 8 go the right way. This missed our marks.", "The dopant's share past which rock salt is lower than wurtzite, against where it first appears in films: 33% off on 4 values (mark 25%). This missed our marks. It's 49% against 35 to 40% in AlScN, 37% against 58% in ZnMgO, and 19% against 30% in AlCrN.", "Other dopants weren't checked, nor the effects of vacancies or strain.", "VASP's r²SCAN+rVV10 differs by 1% on 7 energies (of 339 meV per formula unit on average).", "In undoped crystals, on 33 energies (of 350 meV per formula unit on average), the differences from the RPA are 3% for r²SCAN+rVV10, 5% for r²SCAN, 9% for PBEsol, 6% for LDA and 4% for HSE06.", "A doped cell's stress-free phases are searched twice, the second time harder. So a lower form may remain.", "Another quasi-random arrangement of the dopants changed 36 energies between phases by 5% on average, and 27 meV per formula unit at most."], "energy_over_the_wurtzite_phase_meV_per_formula_unit": {"layered hexagonal (held flat)": {"r²SCAN+rVV10": 95.9, "r²SCAN": 106.2, "PBEsol": 60.7, "LDA": 52.3, "HSE06": 94.2, "methods_agree_on_the_sign": "yes"}, "rock salt": {"r²SCAN+rVV10": 141.7, "r²SCAN": 187.4, "PBEsol": 65.0, "LDA": 43.7, "HSE06": 150.3, "methods_agree_on_the_sign": "yes"}, "zinc blende": {"r²SCAN+rVV10": 127.1, "r²SCAN": 125.6, "PBEsol": 118.2, "LDA": 122.5, "HSE06": 130.1, "methods_agree_on_the_sign": "yes"}}, "lowest_of_these": {"r²SCAN+rVV10": "wurtzite", "r²SCAN": "wurtzite", "PBEsol": "wurtzite", "LDA": "wurtzite", "HSE06": "wurtzite"}, "changes": {"from": "AlN with Sc on 25% of the cation sites, stress-free", "the layered hexagonal (held flat) phase's energy over the wurtzite phase's, in meV per formula unit": {"r²SCAN+rVV10": -15.7, "r²SCAN": -16.1, "PBEsol": -14.1, "LDA": -14.1, "HSE06": -15.5, "methods_agree_on_the_sign": "yes"}, "the rock salt phase's energy over the wurtzite phase's, in meV per formula unit": {"r²SCAN+rVV10": -16.0, "r²SCAN": -15.0, "PBEsol": -9.5, "LDA": -9.7, "HSE06": -10.0, "methods_agree_on_the_sign": "yes"}, "the zinc blende phase's energy over the wurtzite phase's, in meV per formula unit": {"r²SCAN+rVV10": 27.3, "r²SCAN": 26.7, "PBEsol": 24.8, "LDA": 26.0, "HSE06": 26.4, "methods_agree_on_the_sign": "yes"}, "the wurtzite phase's gap, in eV": {"r²SCAN+rVV10": -0.56, "r²SCAN": -0.59, "PBEsol": -0.46, "LDA": -0.44, "HSE06": -0.56, "methods_agree_on_the_sign": "yes"}, "the wurtzite phase's last filled and first empty levels, in eV": {"HSE06": [0.34, -0.22]}}, "phases": {"wurtzite": {"search": "PET-MAD relaxed 51 starts, of which 51 kept this phase, and r²SCAN+rVV10 refined 2.", "r²SCAN+rVV10": {"a_A": 3.271, "c_A": 5.023, "c_over_a": 1.535, "mean_u": 0.3944, "least_and_most_buckling_of_a_column_A": [0.32, 0.64], "volume_per_cation_site_A3": 23.27, "by_element": {"Al": {"coordination": 4.0, "bond_A": 1.907, "bader_charge_e": 2.49}, "Hf": {"coordination": 4.1, "bond_A": 2.045, "bader_charge_e": 2.32}, "Sc": {"coordination": 4.0, "bond_A": 2.082, "bader_charge_e": 1.88}, "Ca": {"coordination": 4.1, "bond_A": 2.261, "bader_charge_e": 1.43}, "N": {"coordination": 3.7, "bond_A": 1.946, "bader_charge_e": -2.29}}}, "r²SCAN": {"a_A": 3.274, "c_A": 5.037}, "PBEsol": {"a_A": 3.277, "c_A": 5.006}, "LDA": {"a_A": 3.253, "c_A": 4.955}, "gap_eV": {"r²SCAN+rVV10": 3.37, "r²SCAN": 3.38, "PBEsol": 2.97, "LDA": 2.96, "HSE06": 4.25}}, "layered hexagonal (held flat)": {"r²SCAN+rVV10": {"a_A": 3.443, "c_A": 4.306, "c_over_a": 1.251, "mean_u": 0.5, "least_and_most_buckling_of_a_column_A": [0.0, 0.0], "volume_per_cation_site_A3": 22.11, "by_element": {"Al": {"coordination": 4.5, "bond_A": 1.974, "bader_charge_e": 2.51}, "Hf": {"coordination": 4.8, "bond_A": 2.083, "bader_charge_e": 2.35}, "Sc": {"coordination": 4.8, "bond_A": 2.115, "bader_charge_e": 1.88}, "Ca": {"coordination": 4.9, "bond_A": 2.252, "bader_charge_e": 1.39}, "N": {"coordination": 4.5, "bond_A": 2.014, "bader_charge_e": -2.3}}}, "r²SCAN": {"a_A": 3.448, "c_A": 4.313}, "PBEsol": {"a_A": 3.449, "c_A": 4.294}, "LDA": {"a_A": 3.422, "c_A": 4.254}, "gap_eV": {"r²SCAN+rVV10": 2.06, "r²SCAN": 2.09, "PBEsol": 1.65, "LDA": 1.59, "HSE06": 2.88}, "last_filled_and_first_empty_levels'_shifts_from_the_wurtzite_phase_eV": {"HSE06": [0.98, -0.38]}}, "rock salt": {"search": "PET-MAD relaxed 51 starts, of which 51 kept this phase, and r²SCAN+rVV10 refined 2.", "r²SCAN+rVV10": {"a_A": 4.233, "volume_per_cation_site_A3": 18.96, "by_element": {"Al": {"coordination": 5.8, "bond_A": 2.071, "bader_charge_e": 2.52}, "Sc": {"coordination": 5.9, "bond_A": 2.17, "bader_charge_e": 1.89}, "Ca": {"coordination": 5.9, "bond_A": 2.275, "bader_charge_e": 1.36}, "Hf": {"coordination": 5.9, "bond_A": 2.149, "bader_charge_e": 2.42}, "N": {"coordination": 5.7, "bond_A": 2.1, "bader_charge_e": -2.31}}}, "r²SCAN": {"a_A": 4.239}, "PBEsol": {"a_A": 4.232}, "LDA": {"a_A": 4.196}, "gap_eV": {"r²SCAN+rVV10": 1.64, "r²SCAN": 1.66, "PBEsol": 1.17, "LDA": 1.09, "HSE06": 2.45}, "last_filled_and_first_empty_levels'_shifts_from_the_wurtzite_phase_eV": {"HSE06": [1.03, -0.78]}}, "zinc blende": {"search": "PET-MAD relaxed 51 starts, of which 51 kept this phase, and r²SCAN+rVV10 refined 2.", "r²SCAN+rVV10": {"a_A": 4.548, "volume_per_cation_site_A3": 23.52, "by_element": {"Al": {"coordination": 4.0, "bond_A": 1.914, "bader_charge_e": 2.48}, "Sc": {"coordination": 3.9, "bond_A": 2.066, "bader_charge_e": 1.86}, "Ca": {"coordination": 4.0, "bond_A": 2.239, "bader_charge_e": 1.41}, "Hf": {"coordination": 4.0, "bond_A": 2.048, "bader_charge_e": 2.31}, "N": {"coordination": 3.8, "bond_A": 1.951, "bader_charge_e": -2.27}}}, "r²SCAN": {"a_A": 4.555}, "PBEsol": {"a_A": 4.55}, "LDA": {"a_A": 4.513}, "gap_eV": {"r²SCAN+rVV10": 2.83, "r²SCAN": 2.86, "PBEsol": 2.38, "LDA": 2.38, "HSE06": 3.59}, "last_filled_and_first_empty_levels'_shifts_from_the_wurtzite_phase_eV": {"HSE06": [0.12, -0.54]}}}, "r²SCAN+rVV10_structure_of_the_wurtzite_phase": {"cell_A": [[9.813, 0.0, 0.0], [0.0, 11.331, 0.0], [0.0, 0.0, 10.045]], "fractional_positions": {"Al": "0.0011 0.0019 0.0026; 0.1625 0.2459 0.0088; 0.9991 0.1612 0.2509; 0.1608 0.4048 0.2512; 0.9938 0.9987 0.5008; 0.1541 0.2489 0.4976; 0.9959 0.1562 0.7553; 0.9994 0.4919 0.0048; 0.1593 0.9230 0.2576; 0.9980 0.5041 0.5022; 0.1567 0.7537 0.5127; 0.9894 0.6727 0.7522; 0.1601 0.9206 0.7473; 0.3332 0.1736 0.2652; 0.5048 0.4095 0.2632; 0.5097 0.2467 0.5012; 0.3336 0.4949 0.0160; 0.5017 0.7581 0.9982; 0.5081 0.9246 0.2581; 0.5089 0.7557 0.5046; 0.5013 0.9162 0.7466; 0.8415 0.2410 0.0017; 0.6675 0.1626 0.2564; 0.6736 0.9972 0.5046; 0.8344 0.2380 0.5024; 0.6734 0.1566 0.7500; 0.8325 0.7596 0.9981; 0.8323 0.9245 0.2533; 0.6703 0.5068 0.5035; 0.8356 0.7532 0.5073; 0.6723 0.6847 0.7535; 0.8398 0.9175 0.7495", "Hf": "0.1648 0.4142 0.7547; 0.8360 0.4090 0.7335", "Sc": "0.1612 0.7530 0.9810; 0.3249 0.9986 0.0129; 0.4993 0.2480 0.0006; 0.3323 0.9945 0.4798; 0.3307 0.1587 0.7361; 0.4998 0.4143 0.7365; 0.3352 0.6794 0.2389; 0.3286 0.5009 0.4744; 0.3397 0.6717 0.7426; 0.6719 0.9930 0.9933; 0.8324 0.4058 0.2597; 0.6665 0.6760 0.2475", "Ca": "0.0020 0.6710 0.2427; 0.6700 0.5069 0.9882", "N": "0.9999 0.0027 0.1943; 0.1660 0.2423 0.1997; 0.9970 0.1618 0.4408; 0.1447 0.4091 0.4431; 0.9988 0.0004 0.6893; 0.1446 0.2453 0.6873; 0.0034 0.1635 0.9458; 0.1687 0.4150 0.9589; 0.0058 0.4782 0.1882; 0.1805 0.7786 0.1788; 0.9980 0.6663 0.4697; 0.1450 0.9099 0.4450; 0.0028 0.5119 0.6934; 0.1521 0.7565 0.7091; 0.9796 0.6534 0.9452; 0.1545 0.9290 0.9324; 0.3336 0.0077 0.2331; 0.5015 0.2470 0.2141; 0.3306 0.1840 0.4577; 0.5163 0.4114 0.4586; 0.3315 0.9825 0.6896; 0.5174 0.2365 0.6904; 0.3185 0.1695 0.9445; 0.4742 0.4135 0.9373; 0.3324 0.4843 0.2154; 0.5010 0.7734 0.1860; 0.3321 0.6875 0.4592; 0.5205 0.9130 0.4449; 0.3252 0.4987 0.6808; 0.5150 0.7592 0.6904; 0.3465 0.6566 0.9593; 0.4898 0.9138 0.9337; 0.6664 0.0054 0.2021; 0.8327 0.2320 0.1924; 0.6708 0.1617 0.4469; 0.8335 0.4120 0.4781; 0.6706 0.9954 0.6984; 0.8354 0.2288 0.6892; 0.6817 0.1690 0.9365; 0.8604 0.3958 0.9340; 0.6581 0.4948 0.2149; 0.8227 0.7754 0.1822; 0.6710 0.6694 0.4573; 0.8339 0.9171 0.4459; 0.6724 0.5187 0.7025; 0.8350 0.7577 0.6956; 0.6670 0.7000 0.9388; 0.8537 0.9163 0.9357"}}, "run_times": ["one phase's search with PET-MAD, and its r²SCAN+rVV10 relaxations in our DFT code, 6 runs (96 atoms): 148 to 272 s each on 4 vCPUs (AMD EPYC).", "one route's r²SCAN+rVV10 relaxations and elastic bands in our DFT code, with starts and steps from PET-MAD (96 atoms): 774 s on 4 vCPUs (AMD EPYC).", "r²SCAN+rVV10 single points in our DFT code, with a search for lower electronic states and Bader charges (96 atoms): 839 s on 8 vCPUs (AMD EPYC 9755).", "the phases, bands and saddle relaxed again in r²SCAN, in our DFT code, with steps from PET-MAD (96 atoms): 672 s on 8 vCPUs (AMD EPYC 9755).", "r²SCAN single points in our DFT code, with a search for lower electronic states (96 atoms): 346 s on 8 vCPUs (AMD EPYC 9755).", "the phases, bands and saddle relaxed again in PBEsol, in our DFT code, with steps from PET-MAD (96 atoms): 444 s on 8 vCPUs (AMD EPYC 9755).", "PBEsol single points in our DFT code, with a search for lower electronic states (96 atoms): 91 s on 8 vCPUs (AMD EPYC 9755).", "the phases, bands and saddle relaxed again in LDA, in our DFT code, with steps from PET-MAD (96 atoms): 486 s on 8 vCPUs (AMD EPYC 9755).", "LDA single points in our DFT code, with a search for lower electronic states (96 atoms): 95 s on 8 vCPUs (AMD EPYC 9755).", "HSE06 single points in our DFT code, with a search for lower electronic states (96 atoms): 42 s on one H100."]}